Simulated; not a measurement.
{"formula": "Tl2AgU2Se6", "space_group": "C2/m", "property": "Bader charges", "method": {"name": "r²SCAN+rVV10, with Bader's analysis of the density", "program": "our DFT code", "known_error": "In our tests on over 100 crystals, our DFT code's and VASP's mean charges of an element differed by 0.01 e in the median, and by about 0.3 e at most, in perchlorates, where our DFT code's match a calculation with all the electrons."}, "notes": ["A Bader charge is not an oxidation state: in a salt it's usually smaller, and in an alloy it also counts how the atoms share the space.", "Our own script averages the atoms' charges, and gives any maximum of the density on a bond between two like atoms of a non-metal or metalloid to those atoms.", "Electrons between the atoms, as in an electride, count as an atom's unless the density has a maximum there.", "The values leave out spin–orbit coupling.", "The remaining notes are on the crystal's structure and ground state.", "A partly filled 5f shell has several states in r²SCAN, and a calculation can end in one that is up to 0.1 eV per atom above the lowest, with another gap and another ranking of the magnetic orders.", "The ground state's moments on uranium are the spins alone, without the orbital moments that spin–orbit coupling brings. The real moments on uranium, and their order, may be quite different, or they may vanish.", "r²SCAN+rVV10 can give a metal moments that are too large, or that the real one lacks, and can choose the wrong order."], "structure": {"cell": {"a": 7.053, "b": 12.224, "c": 7.984, "beta": 105.9}, "sites": [["Tl", "4g", 0, 0.1587, 0], ["Ag", "2c", 0, 0, 0.5], ["U", "4h", 0, 0.3328, 0.5], ["Se", "4i", 0.2831, 0, 0.298], ["Se", "8j", 0.2408, 0.1771, 0.7097]], "relaxed_in": "r²SCAN+rVV10", "starting_structure": "a calculated one from the Alexandria database"}, "values": {"mean_charges_e": {"Tl": 0.59, "Ag": 0.42, "U": 1.97, "Se": -0.92}, "mean_basin_volumes_Å3": {"Tl": 31.5, "Ag": 20.9, "U": 20.1, "Se": 33.3}}, "ground_state": {"method": "r²SCAN+rVV10", "program": "our DFT code", "energy_above_hull_meV_per_atom": 49, "magnetic_order": "antiferromagnetic"}, "notes_on_the_results": {"notes": ["The basins leave out 2% of the cell, where the density is under 0.001 electrons per bohr³.", "The remaining notes are on the crystal's structure and ground state.", "The ground state's Fermi level lies about 0.3 eV above a gap of about 0.4 eV, with 2 electrons between them for every 22 atoms. r²SCAN puts the filled 5f levels of uranium too high and the empty ones too low, which can close a gap."]}, "run_times": {"this_property": ["Our DFT code, r²SCAN+rVV10 single point with Bader charges (22 atoms, 147 k-points, spin-polarised): 3.2 min on 16 vCPUs (AMD EPYC)."]}}